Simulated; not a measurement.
{"material": "HfGa₃ on 4H-SiC(000-1)", "family": "contacts to silicon carbide", "design": {"semiconductor": "4H-SiC", "face": "(000-1)", "contact": "HfGa3"}, "name": "HfGa₃ on 4H-SiC(000-1)", "semiconductor": "4H-SiC", "semiconductor_face": "(000-1)", "contact": "HfGa3", "contact_structure": "relaxed from COD 1522705", "contact_space_group": "I4/mmm", "spin": "none, so any magnetic order is left out", "terminating_element": null, "segregated_element": null, "method": "Periodic cells of alternating semiconductor and contact, each with two interfaces and its own orientation of the contact, which takes the strain. The learned potential PET-MAD chose each cell's endings and arrangement. Our DFT code then relaxed all but the semiconductor's middle in r²SCAN (PAW, 480 eV). A barrier joins r²SCAN's Fermi level to the bulk's HSE06 band edges through the electrostatic potential in that middle, with spin–orbit coupling in the valence edge. It is the named face's, and the interface energy is the mean of that face's and the opposite one's. The interface energy is against the bulk semiconductor and the strained contact, whose strain energy is the learned potential's, at the chemical potentials given, which are in the middle of any range that is left free, and against the pure element for any added atoms. That with no reservoir has each cell at the potentials that favour it least, of those that the two crystals allow. A relaxation has settled once its forces are under 0.12 eV/Å and the next step promises under 0.03 eV, or once they are under 0.35 eV/Å and two steps have gained under 0.03 eV.", "check_against_measurements": {"summary": "This method failed its comparison with measurements on such contacts. Against 8 published barriers of cleanly laid or reacted contacts on bare 6H-SiC, it was 0.39 eV off (root mean square), and 0.18 eV too high on average. Seven more, on oxygen-covered 3C-SiC, were 0.71 eV too low. Over all 15, the difference between two contacts was 0.51 eV off, which is worse than the 0.41 eV of predicting none, and had the right sign in only 12 of 23 pairs that differ by 0.2 eV or more. Most compounds, and interface energies, are unchecked. The calculated gaps are 0.11 to 0.14 eV under the measured ones in Hara's thesis (Kyoto University). So these values are this method's, and aren't known to be a real contact's.", "properties": {}}, "notes": ["on this polar face the barrier is rough, as the potential's slope in the semiconductor's middle is followed in a straight line to the face", "every interface is clean and at 0 K; the search lets the outer 3 to 4 Å of each crystal mix, which for a reactive metal can take up most or all of the contact, as that may be only 11 Å thick", "the search is short and can miss the lowest arrangement, and the barriers have no image lowering or band bending", "the k-mesh is shifted to leave out the zone's centre, so states at a band's very edge aren't sampled; a negative barrier means that the Fermi level lies in the band, and its size is rough", "VASP supplied the band edges' small steps from the k-mesh to the true extrema, and the spin–orbit shift", "the search could add or remove outer atoms, so the element that meets the contact needn't be the one that usually ends this face"], "electron_barrier_eV": 2.02, "hole_barrier_eV": 1.12, "hse06_band_gap_eV": 3.14, "interface_energy_J_per_m2": 1.7, "interface_energy_with_no_reservoir_J_per_m2": 2.06, "values_are": "means over the cells", "cells_without_a_result": 0, "barrier_standard_error_eV": 0.19, "barrier_standard_error_is": "from the 0.27 eV by which such a contact's cells usually scatter", "chemical_potentials_against_the_elements_eV": {"Si": -0.36, "C": -0.36, "Hf": -0.82, "Ga": -0.28}, "cells": [{"contact_face": "(001)", "contact_strains_percent": [1.5, -2.4], "area_angstrom2": 73.7, "formula": "C81Ga54Hf15Si81", "electron_barrier_eV": 2.1, "hole_barrier_eV": 1.04, "interface_energy_J_per_m2": 1.52, "rough_electron_barrier_at_the_opposite_face_eV": 1.5, "k_mesh": [6, 2, 1], "largest_force_eV_per_angstrom": 0.122, "relaxation_settled": true, "thickest_mixed_layer_angstrom": 0.0, "contact_atoms": 69, "contact_atoms_over_3.6_angstrom_from_the_semiconductors": 50, "structure_from_the_learned_potential": {"lattice_angstrom": [[4.614, 2.664, 0.0], [-9.227, 10.655, 0.0], [-2.254, 1.93, 38.611]], "species": ["Ga", "Ga", "Ga", "Ga", "Ga", "Hf", "Hf", "Hf", "Hf", "Hf", "Ga", "Ga", "Ga", "Ga", "Ga", "Ga", "Ga", "Ga", "Ga", "Ga", "Si", "Si", "Si", "Si", "Si", "Si", "Si", "Si", "Si", "C", "C", "C", "C", "C", "C", "C", "C", "C", "Si", "Si", "Si", "Si", "Si", "Si", "Si", "Si", "Si", "C", "C", "C", "C", "C", "C", "C", "C", "C", "Si", "Si", "Si", "Si", "Si", "Si", "Si", "Si", "Si", "C", "C", "C", "C", "C", "C", "C", "C", "C", "Si", "Si", "Si", "Si", "Si", "Si", "Si", "Si", "Si", "C", "C", "C", "C", "C", "C", "C", "C", "C", "Si", "Si", "Si", "Si", "Si", "Si", "Si", "Si", "Si", "C", "C", "C", "C", "C", "C", "C", "C", "C", "Si", "Si", "Si", "Si", "Si", "Si", "Si", "Si", "Si", "C", "C", "C", "C", "C", "C", "C", "C", "C", "Si", "Si", "Si", "Si", "Si", "Si", "Si", "Si", "Si", "C", "C", "C", "C", "C", "C", "C", "C", "C", "Si", "Si", "Si", "Si", "Si", "Si", "Si", "Si", "Si", "C", "C", "C", "C", "C", "C", "C", "C", "C", "Si", "Si", "Si", "Si", "Si", "Si", "Si", "Si", "Si", "C", "C", "C", "C", "C", "C", "C", "C", "C", "Ga", "Ga", "Ga", "Ga", "Ga", "Ga", "Ga", "Ga", "Ga", "Hf", "Hf", "Hf", "Hf", "Hf", "Ga", "Ga", "Ga", "Ga", "Ga", "Ga", "Ga", "Ga", "Ga", "Ga", "Ga", "Ga", "Ga", "Ga", "Ga", "Hf", "Hf", "Hf", "Hf", "Hf", "Ga", "Ga", "Ga", "Ga", "Ga", "Ga", "Ga", "Ga", "Ga", "Ga", "Ga", "Ga", "Ga", "Ga", "Ga"], "cartesian_positions_angstrom": [[-1.006, 4.712, -15.267], [-7.499, 10.563, -15.037], [-3.806, 9.486, -15.051], [-4.711, 5.761, -14.717], [2.654, 3.645, -14.756], [1.296, 6.047, -15.044], [0.33, 2.308, -15.006], [-2.412, 7.078, -14.997], [-6.113, 8.152, -14.98], [-5.196, 11.901, -14.983], [-1.504, 2.861, -12.834], [-2.874, 5.219, -12.826], [0.755, 4.228, -12.85], [-0.542, 6.448, -12.839], [-0.006, 0.324, -12.813], [-4.312, 7.8, -12.81], [-5.82, 10.158, -12.815], [-3.32, 11.15, -12.815], [-1.876, 8.818, -12.77], [2.111, 1.91, -12.782], [0.007, 5.34, -10.434], [-1.536, 2.666, -10.404], [-3.073, 5.328, -10.4], [1.581, 2.651, -10.406], [-1.534, 8.041, -10.398], [-6.137, 10.627, -10.394], [-3.094, 10.683, -10.392], [-0.0, 0.029, -10.382], [-4.587, 7.976, -10.378], [-1.539, 6.237, -9.789], [0.015, 3.548, -9.795], [1.538, 6.215, -9.784], [-6.141, 8.854, -9.765], [-4.631, 11.565, -9.766], [3.076, 3.568, -9.754], [-4.6, 6.207, -9.749], [-7.673, 11.527, -9.756], [-3.085, 8.905, -9.75], [0.005, 3.554, -7.886], [-1.537, 6.222, -7.882], [1.533, 6.215, -7.881], [-4.619, 11.551, -7.868], [-6.15, 8.874, -7.867], [3.074, 3.558, -7.866], [-4.611, 6.214, -7.863], [-7.684, 11.542, -7.866], [-3.077, 8.889, -7.861], [-1.538, 4.441, -7.272], [0.0, 7.102, -7.254], [1.535, 4.444, -7.255], [-3.074, 7.108, -7.255], [0.002, 1.78, -7.258], [-4.618, 9.775, -7.251], [-7.688, 9.765, -7.252], [3.073, 1.783, -7.248], [-6.149, 7.102, -7.246], [0.001, 1.779, -5.355], [-7.689, 9.768, -5.352], [-6.151, 12.434, -5.35], [-6.15, 7.105, -5.349], [-4.615, 9.77, -5.351], [0.001, 7.104, -5.354], [-3.074, 7.105, -5.353], [1.537, 4.443, -5.354], [-1.538, 4.441, -5.361], [1.538, 0.89, -4.723], [-6.152, 8.881, -4.721], [-4.614, 11.544, -4.722], [-4.612, 6.216, -4.723], [-3.076, 8.88, -4.723], [-3.075, 3.554, -4.725], [-1.537, 6.215, -4.725], [3.076, 3.555, -4.724], [-0.001, 3.554, -4.726], [1.538, 0.888, -2.832], [-6.152, 8.879, -2.832], [-4.614, 11.543, -2.832], [-4.614, 6.215, -2.832], [-3.076, 8.879, -2.832], [-3.076, 3.552, -2.832], [-1.538, 6.215, -2.832], [3.076, 3.552, -2.832], [0.0, 3.552, -2.832], [-6.152, 10.655, -2.209], [-4.614, 7.991, -2.209], [-3.076, 10.655, -2.209], [-3.076, 5.327, -2.209], [-1.538, 7.991, -2.209], [-1.538, 2.664, -2.209], [0.0, 5.327, -2.209], [0.0, 0.0, -2.209], [1.538, 2.664, -2.209], [-6.152, 10.655, -0.315], [-4.614, 7.991, -0.315], [-3.076, 10.655, -0.315], [-3.076, 5.327, -0.315], [-1.538, 7.991, -0.315], [-1.538, 2.664, -0.315], [0.0, 5.327, -0.315], [0.0, 0.0, -0.315], [1.538, 2.664, -0.315], [1.538, 0.888, 0.315], [-6.152, 8.879, 0.315], [-4.614, 11.543, 0.315], [-4.614, 6.215, 0.315], [-3.076, 8.879, 0.315], [-3.076, 3.552, 0.315], [-1.538, 6.215, 0.315], [3.076, 3.552, 0.315], [0.0, 3.552, 0.315], [1.538, 0.888, 2.203], [-6.152, 8.879, 2.203], [-4.614, 11.543, 2.203], [-4.614, 6.215, 2.203], [-3.076, 8.879, 2.203], [-3.076, 3.552, 2.203], [-1.538, 6.215, 2.203], [3.076, 3.552, 2.203], [0.0, 3.552, 2.203], [0.0, 1.776, 2.826], [-7.69, 9.767, 2.826], [-6.152, 12.431, 2.826], [-6.152, 7.103, 2.826], [-4.614, 9.767, 2.826], [0.0, 7.103, 2.826], [-3.076, 7.103, 2.826], [1.538, 4.44, 2.826], [-1.538, 4.44, 2.826], [-0.001, 1.775, 4.724], [-7.691, 9.766, 4.723], [-6.152, 12.43, 4.724], [-6.152, 7.102, 4.724], [-4.614, 9.765, 4.723], [0.001, 7.103, 4.727], [-3.076, 7.102, 4.724], [1.538, 4.439, 4.726], [-1.538, 4.438, 4.725], [1.536, 0.888, 5.351], [-6.153, 8.878, 5.35], [-4.615, 11.541, 5.35], [-4.614, 6.215, 5.356], [-3.076, 8.876, 5.35], [-3.075, 3.551, 5.362], [-1.538, 6.213, 5.354], [3.076, 3.551, 5.356], [-0.001, 3.551, 5.355], [-6.157, 8.879, 7.243], [-4.614, 11.534, 7.244], [-3.078, 8.874, 7.244], [-1.538, 6.213, 7.247], [1.535, 0.885, 7.245], [-4.616, 6.219, 7.252], [-0.0, 3.548, 7.248], [3.08, 3.543, 7.253], [-3.074, 3.55, 7.26], [-3.076, 10.645, 7.858], [-6.158, 10.655, 7.859], [-4.621, 7.998, 7.868], [-1.538, 7.985, 7.866], [-0.002, 5.323, 7.871], [-9.222, 10.641, 7.869], [1.535, 2.663, 7.867], [-3.078, 5.332, 7.88], [-1.533, 2.655, 7.881], [-3.076, 10.637, 9.764], [-6.164, 10.658, 9.766], [0.0, 5.324, 9.77], [-1.54, 7.987, 9.766], [-4.631, 8.016, 9.776], [1.537, 2.66, 9.769], [-9.21, 10.624, 9.777], [-3.078, 5.348, 9.786], [-1.517, 2.646, 9.788], [-6.187, 8.892, 10.369], [-4.616, 11.5, 10.37], [-3.069, 8.862, 10.367], [1.531, 0.898, 10.37], [1.544, 6.215, 10.347], [-4.628, 6.242, 10.359], [-1.528, 6.214, 10.388], [3.096, 3.52, 10.363], [0.007, 3.557, 10.39], [-2.923, 3.638, 12.29], [-4.542, 11.196, 12.388], [-6.408, 9.093, 12.39], [-2.968, 8.785, 12.392], [-4.908, 6.489, 12.315], [3.18, 3.152, 12.323], [1.508, 1.021, 12.394], [-1.436, 6.181, 12.41], [0.028, 3.642, 12.414], [-4.667, 9.03, 14.558], [-8.35, 10.079, 14.554], [-1.041, 7.932, 14.615], [1.738, 3.11, 14.622], [-1.831, 4.264, 14.62], [0.474, 5.593, 14.424], [-0.569, 1.799, 14.397], [-6.048, 11.418, 14.876], [-2.355, 10.354, 14.909], [-3.331, 6.593, 14.38], [-1.427, 6.096, 16.852], [2.25, 5.031, 16.818], [-4.208, 10.903, 16.89], [-5.098, 7.116, 16.853], [1.264, 1.301, 16.867], [-3.742, 4.76, 16.816], [-0.046, 3.704, 16.853], [-6.514, 9.571, 16.89], [-2.851, 8.429, 16.86], [3.61, 2.674, 16.858], [-2.368, 10.356, 19.097], [-3.291, 6.626, 19.094], [-0.524, 1.828, 19.111], [-6.059, 11.421, 19.113], [0.406, 5.557, 19.095], [-0.98, 7.954, 19.109], [-1.904, 4.226, 19.034], [-8.365, 10.088, 19.188], [-4.674, 9.022, 19.151], [1.783, 3.164, 19.113], [-2.817, 8.536, 21.33], [-3.743, 4.728, 21.321], [3.638, 2.657, 21.359], [-6.538, 9.53, 21.373], [-0.083, 3.7, 21.357], [-5.162, 7.18, 21.334], [-1.404, 6.07, 21.32], [1.34, 1.321, 21.358], [-4.223, 10.877, 21.372], [2.21, 5.035, 21.358]]}, "structure_relaxed_in_r2scan": {"lattice_angstrom": [[4.614, 2.664, 0.0], [-9.227, 10.655, 0.0], [-2.236, 1.956, 38.712]], "species": ["Ga", "Ga", "Ga", "Ga", "Ga", "Hf", "Hf", "Hf", "Hf", "Hf", "Ga", "Ga", "Ga", "Ga", "Ga", "Ga", "Ga", "Ga", "Ga", "Ga", "Si", "Si", "Si", "Si", "Si", "Si", "Si", "Si", "Si", "C", "C", "C", "C", "C", "C", "C", "C", "C", "Si", "Si", "Si", "Si", "Si", "Si", "Si", "Si", "Si", "C", "C", "C", "C", "C", "C", "C", "C", "C", "Si", "Si", "Si", "Si", "Si", "Si", "Si", "Si", "Si", "C", "C", "C", "C", "C", "C", "C", "C", "C", "Si", "Si", "Si", "Si", "Si", "Si", "Si", "Si", "Si", "C", "C", "C", "C", "C", "C", "C", "C", "C", "Si", "Si", "Si", "Si", "Si", "Si", "Si", "Si", "Si", "C", "C", "C", "C", "C", "C", "C", "C", "C", "Si", "Si", "Si", "Si", "Si", "Si", "Si", "Si", "Si", "C", "C", "C", "C", "C", "C", "C", "C", "C", "Si", "Si", "Si", "Si", "Si", "Si", "Si", "Si", "Si", "C", "C", "C", "C", "C", "C", "C", "C", "C", "Si", "Si", "Si", "Si", "Si", "Si", "Si", "Si", "Si", "C", "C", "C", "C", "C", "C", "C", "C", "C", "Si", "Si", "Si", "Si", "Si", "Si", "Si", "Si", "Si", "C", "C", "C", "C", "C", "C", "C", "C", "C", "Ga", "Ga", "Ga", "Ga", "Ga", "Ga", "Ga", "Ga", "Ga", "Hf", "Hf", "Hf", "Hf", "Hf", "Ga", "Ga", "Ga", "Ga", "Ga", "Ga", "Ga", "Ga", "Ga", "Ga", "Ga", "Ga", "Ga", "Ga", "Ga", "Hf", "Hf", "Hf", "Hf", "Hf", "Ga", "Ga", "Ga", "Ga", "Ga", "Ga", "Ga", "Ga", "Ga", "Ga", "Ga", "Ga", "Ga", "Ga", "Ga"], "cartesian_positions_angstrom": [[-1.022, 4.703, -15.106], [-7.542, 10.541, -14.899], [-3.844, 9.46, -14.886], [-4.796, 5.728, -15.053], [2.58, 3.587, -15.076], [1.296, 6.047, -15.119], [0.258, 2.26, -15.06], [-2.486, 7.038, -15.045], [-6.155, 8.137, -15.02], [-5.23, 11.868, -15.024], [-1.533, 2.764, -12.873], [-2.963, 5.248, -12.866], [0.732, 4.246, -13.001], [-0.522, 6.417, -12.954], [-0.112, 0.289, -12.817], [-4.412, 7.725, -12.808], [-5.801, 10.208, -12.791], [-3.266, 11.151, -12.79], [-1.869, 8.682, -12.805], [1.996, 1.98, -12.814], [0.009, 5.345, -10.436], [-1.543, 2.659, -10.424], [-3.083, 5.325, -10.416], [1.6, 2.615, -10.408], [-1.551, 8.069, -10.402], [-6.123, 10.618, -10.376], [-3.092, 10.696, -10.376], [0.008, 0.028, -10.389], [-4.584, 7.98, -10.384], [-1.54, 6.244, -9.818], [0.024, 3.544, -9.83], [1.538, 6.215, -9.78], [-6.134, 8.855, -9.741], [-4.624, 11.569, -9.744], [3.081, 3.562, -9.756], [-4.602, 6.212, -9.75], [-7.661, 11.513, -9.741], [-3.088, 8.918, -9.738], [0.012, 3.552, -7.902], [-1.534, 6.229, -7.896], [1.539, 6.215, -7.886], [-4.617, 11.552, -7.856], [-6.143, 8.871, -7.855], [3.078, 3.556, -7.872], [-4.61, 6.214, -7.868], [-7.677, 11.532, -7.859], [-3.078, 8.892, -7.857], [-1.532, 4.445, -7.282], [0.007, 7.102, -7.258], [1.54, 4.444, -7.261], [-3.072, 7.106, -7.254], [0.008, 1.779, -7.26], [-4.614, 9.774, -7.233], [-7.683, 9.76, -7.236], [3.077, 1.784, -7.238], [-6.146, 7.1, -7.235], [0.004, 1.782, -5.359], [-7.688, 9.766, -5.345], [-6.151, 12.437, -5.349], [-6.147, 7.102, -5.347], [-4.613, 9.77, -5.344], [0.001, 7.1, -5.359], [-3.069, 7.103, -5.355], [1.535, 4.439, -5.362], [-1.532, 4.443, -5.368], [1.539, 0.89, -4.722], [-6.15, 8.879, -4.717], [-4.615, 11.546, -4.717], [-4.608, 6.213, -4.724], [-3.073, 8.878, -4.721], [-3.07, 3.553, -4.732], [-1.535, 6.214, -4.725], [3.078, 3.559, -4.725], [-0.0, 3.554, -4.726], [1.538, 0.888, -2.832], [-6.152, 8.879, -2.832], [-4.614, 11.543, -2.832], [-4.614, 6.215, -2.832], [-3.076, 8.879, -2.832], [-3.076, 3.552, -2.832], [-1.538, 6.215, -2.832], [3.076, 3.552, -2.832], [0.0, 3.552, -2.832], [-6.152, 10.655, -2.209], [-4.614, 7.991, -2.209], [-3.076, 10.655, -2.209], [-3.076, 5.327, -2.209], [-1.538, 7.991, -2.209], [-1.538, 2.664, -2.209], [0.0, 5.327, -2.209], [0.0, 0.0, -2.209], [1.538, 2.664, -2.209], [-6.152, 10.655, -0.315], [-4.614, 7.991, -0.315], [-3.076, 10.655, -0.315], [-3.076, 5.327, -0.315], [-1.538, 7.991, -0.315], [-1.538, 2.664, -0.315], [0.0, 5.327, -0.315], [0.0, 0.0, -0.315], [1.538, 2.664, -0.315], [1.538, 0.888, 0.315], [-6.152, 8.879, 0.315], [-4.614, 11.543, 0.315], [-4.614, 6.215, 0.315], [-3.076, 8.879, 0.315], [-3.076, 3.552, 0.315], [-1.538, 6.215, 0.315], [3.076, 3.552, 0.315], [0.0, 3.552, 0.315], [1.538, 0.888, 2.203], [-6.152, 8.879, 2.203], [-4.614, 11.543, 2.203], [-4.614, 6.215, 2.203], [-3.076, 8.879, 2.203], [-3.076, 3.552, 2.203], [-1.538, 6.215, 2.203], [3.076, 3.552, 2.203], [0.0, 3.552, 2.203], [0.0, 1.776, 2.826], [-7.69, 9.767, 2.826], [-6.152, 12.431, 2.826], [-6.152, 7.103, 2.826], [-4.614, 9.767, 2.826], [0.0, 7.103, 2.826], [-3.076, 7.103, 2.826], [1.538, 4.44, 2.826], [-1.538, 4.44, 2.826], [0.001, 1.777, 4.722], [-7.691, 9.764, 4.723], [-6.152, 12.431, 4.723], [-6.151, 7.104, 4.723], [-4.615, 9.766, 4.722], [0.003, 7.102, 4.723], [-3.073, 7.103, 4.721], [1.54, 4.442, 4.723], [-1.536, 4.44, 4.722], [1.537, 0.886, 5.346], [-6.153, 8.879, 5.353], [-4.616, 11.54, 5.352], [-4.612, 6.216, 5.349], [-3.076, 8.878, 5.346], [-3.072, 3.554, 5.354], [-1.535, 6.215, 5.348], [3.078, 3.552, 5.352], [0.002, 3.554, 5.348], [-6.155, 8.884, 7.246], [-4.612, 11.538, 7.246], [-3.074, 8.879, 7.237], [-1.534, 6.213, 7.238], [1.538, 0.889, 7.239], [-4.615, 6.221, 7.242], [0.001, 3.556, 7.239], [3.079, 3.546, 7.244], [-3.069, 3.554, 7.248], [-3.072, 10.648, 7.863], [-6.156, 10.662, 7.865], [-4.616, 8.0, 7.862], [-1.537, 7.986, 7.852], [0.005, 5.33, 7.864], [-9.221, 10.649, 7.864], [1.534, 2.667, 7.856], [-3.077, 5.335, 7.862], [-1.529, 2.657, 7.865], [-3.065, 10.643, 9.768], [-6.156, 10.672, 9.771], [-0.001, 5.327, 9.769], [-1.542, 7.983, 9.75], [-4.619, 8.01, 9.767], [1.529, 2.665, 9.756], [-9.212, 10.642, 9.769], [-3.071, 5.342, 9.762], [-1.522, 2.659, 9.768], [-6.166, 8.903, 10.368], [-4.599, 11.52, 10.369], [-3.064, 8.864, 10.372], [1.532, 0.906, 10.376], [1.542, 6.218, 10.343], [-4.622, 6.23, 10.342], [-1.53, 6.214, 10.378], [3.086, 3.535, 10.35], [0.002, 3.561, 10.382], [-2.848, 3.689, 12.271], [-4.384, 11.42, 12.349], [-6.145, 9.123, 12.349], [-3.075, 8.718, 12.376], [-4.881, 6.233, 12.289], [2.987, 3.298, 12.311], [1.37, 0.988, 12.376], [-1.479, 6.197, 12.388], [0.012, 3.616, 12.393], [-4.659, 9.06, 14.596], [-8.356, 10.106, 14.6], [-1.117, 7.911, 14.602], [1.662, 3.084, 14.611], [-1.806, 4.308, 14.602], [0.495, 5.624, 14.375], [-0.653, 1.784, 14.434], [-6.056, 11.441, 14.448], [-2.35, 10.377, 14.482], [-3.406, 6.573, 14.381], [-1.468, 6.106, 16.882], [2.222, 5.035, 16.845], [-4.228, 10.921, 16.879], [-5.168, 7.143, 16.854], [1.286, 1.272, 16.891], [-3.77, 4.763, 16.831], [-0.07, 3.693, 16.888], [-6.518, 9.562, 16.873], [-2.881, 8.494, 16.875], [3.578, 2.631, 16.868], [-2.396, 10.365, 19.124], [-3.32, 6.627, 19.108], [-0.547, 1.834, 19.136], [-6.083, 11.42, 19.143], [0.379, 5.561, 19.114], [-1.013, 7.96, 19.091], [-1.928, 4.229, 19.087], [-8.392, 10.096, 19.16], [-4.701, 9.029, 19.108], [1.761, 3.161, 19.151], [-2.839, 8.49, 21.356], [-3.77, 4.764, 21.343], [3.624, 2.642, 21.417], [-6.565, 9.563, 21.393], [-0.11, 3.693, 21.388], [-5.155, 7.174, 21.352], [-1.471, 6.103, 21.346], [1.317, 1.315, 21.423], [-4.259, 10.876, 21.402], [2.219, 5.011, 21.381]]}}, {"contact_face": "(110)", "contact_strains_percent": [2.3, -2.4], "area_angstrom2": 24.6, "formula": "C27Ga16Hf7Si27", "electron_barrier_eV": 1.93, "hole_barrier_eV": 1.2, "interface_energy_J_per_m2": 1.88, "rough_electron_barrier_at_the_opposite_face_eV": 1.01, "k_mesh": [6, 6, 1], "largest_force_eV_per_angstrom": 0.203, "relaxation_settled": true, "thickest_mixed_layer_angstrom": 0.0, "contact_atoms": 23, "contact_atoms_over_3.6_angstrom_from_the_semiconductors": 16, "structure_from_the_learned_potential": {"lattice_angstrom": [[4.614, 2.664, 0.0], [-4.614, 2.664, 0.0], [-2.687, -0.488, 38.95]], "species": ["Ga", "Hf", "Ga", "Ga", "Hf", "Ga", "Hf", "Si", "Si", "Si", "C", "C", "C", "Si", "Si", "Si", "C", "C", "C", "Si", "Si", "Si", "C", "C", "C", "Si", "Si", "Si", "C", "C", "C", "Si", "Si", "Si", "C", "C", "C", "Si", "Si", "Si", "C", "C", "C", "Si", "Si", "Si", "C", "C", "C", "Si", "Si", "Si", "C", "C", "C", "Si", "Si", "Si", "C", "C", "C", "Hf", "Ga", "Ga", "Ga", "Hf", "Ga", "Ga", "Ga", "Hf", "Ga", "Ga", "Ga", "Hf", "Ga", "Ga", "Ga"], "cartesian_positions_angstrom": [[-0.009, 3.576, -15.798], [2.299, 2.248, -15.759], [-2.32, 2.258, -14.67], [0.013, 0.912, -14.647], [-0.044, 3.562, -12.957], [2.915, 3.362, -12.701], [-3.066, 3.553, -12.36], [-1.472, 2.656, -10.409], [-0.04, 5.278, -10.403], [1.515, 2.724, -10.385], [-3.074, 3.552, -9.844], [-1.534, 0.893, -9.751], [-0.002, 3.555, -9.706], [-3.075, 3.553, -7.91], [-1.536, 0.891, -7.862], [-0.001, 3.555, -7.836], [-3.073, 1.787, -7.258], [0.008, 1.772, -7.258], [-1.549, 4.44, -7.258], [0.004, 1.773, -5.353], [1.54, 4.448, -5.353], [-1.543, 4.44, -5.353], [1.538, 0.89, -4.72], [-1.538, 0.889, -4.728], [0.001, 3.553, -4.73], [1.538, 0.888, -2.832], [-1.538, 0.888, -2.832], [0.0, 3.552, -2.832], [-1.538, 2.664, -2.209], [0.0, 0.0, -2.209], [1.538, 2.664, -2.209], [-1.538, 2.664, -0.315], [0.0, 0.0, -0.315], [1.538, 2.664, -0.315], [1.538, 0.888, 0.315], [-1.538, 0.888, 0.315], [0.0, 3.552, 0.315], [1.538, 0.888, 2.203], [-1.538, 0.888, 2.203], [0.0, 3.552, 2.203], [0.0, 1.776, 2.826], [1.538, 4.44, 2.826], [-1.538, 4.44, 2.826], [-0.001, 1.776, 4.723], [1.539, 4.439, 4.726], [-1.538, 4.438, 4.725], [1.533, 0.889, 5.354], [-1.536, 0.884, 5.353], [0.002, 3.552, 5.354], [1.527, 0.891, 7.247], [0.007, 3.552, 7.248], [3.08, 3.541, 7.248], [-1.546, 2.663, 7.826], [1.543, 2.665, 7.869], [0.003, 5.318, 7.89], [-1.558, 2.665, 9.708], [1.558, 2.712, 9.792], [-0.027, 5.266, 9.826], [1.509, 0.92, 10.364], [-0.026, 3.481, 10.392], [-1.516, 0.923, 10.393], [-0.305, 1.859, 12.111], [-2.394, 3.601, 12.268], [1.973, 3.222, 13.556], [-0.299, 4.516, 13.573], [-2.69, 3.095, 14.915], [-0.291, 1.924, 14.911], [-0.386, 4.455, 16.28], [1.942, 3.109, 16.272], [-0.389, 1.766, 17.664], [-2.674, 3.132, 17.654], [1.919, 3.103, 18.98], [-0.385, 4.435, 18.979], [-2.696, 3.094, 20.379], [-0.367, 1.798, 20.427], [-0.393, 4.436, 21.677], [1.927, 3.1, 21.685]]}, "structure_relaxed_in_r2scan": {"lattice_angstrom": [[4.614, 2.664, 0.0], [-4.614, 2.664, 0.0], [-2.658, -0.443, 38.9]], "species": ["Ga", "Hf", "Ga", "Ga", "Hf", "Ga", "Hf", "Si", "Si", "Si", "C", "C", "C", "Si", "Si", "Si", "C", "C", "C", "Si", "Si", "Si", "C", "C", "C", "Si", "Si", "Si", "C", "C", "C", "Si", "Si", "Si", "C", "C", "C", "Si", "Si", "Si", "C", "C", "C", "Si", "Si", "Si", "C", "C", "C", "Si", "Si", "Si", "C", "C", "C", "Si", "Si", "Si", "C", "C", "C", "Hf", "Ga", "Ga", "Ga", "Hf", "Ga", "Ga", "Ga", "Hf", "Ga", "Ga", "Ga", "Hf", "Ga", "Ga", "Ga"], "cartesian_positions_angstrom": [[-0.006, 3.627, -15.771], [2.293, 2.286, -15.695], [-2.329, 2.298, -14.642], [0.03, 0.946, -14.628], [-0.034, 3.58, -12.926], [2.912, 3.337, -12.781], [-3.07, 3.572, -12.341], [-1.458, 2.643, -10.427], [-0.048, 5.265, -10.415], [1.507, 2.738, -10.389], [-3.07, 3.554, -9.856], [-1.536, 0.886, -9.752], [-0.006, 3.554, -9.686], [-3.072, 3.546, -7.915], [-1.534, 0.894, -7.866], [-0.008, 3.553, -7.827], [-3.075, 1.78, -7.25], [0.015, 1.767, -7.251], [-1.554, 4.446, -7.248], [0.002, 1.772, -5.35], [1.54, 4.447, -5.35], [-1.549, 4.436, -5.348], [1.533, 0.888, -4.718], [-1.539, 0.886, -4.727], [-0.0, 3.553, -4.73], [1.538, 0.888, -2.832], [-1.538, 0.888, -2.832], [0.0, 3.552, -2.832], [-1.538, 2.664, -2.209], [0.0, 0.0, -2.209], [1.538, 2.664, -2.209], [-1.538, 2.664, -0.315], [0.0, 0.0, -0.315], [1.538, 2.664, -0.315], [1.538, 0.888, 0.315], [-1.538, 0.888, 0.315], [0.0, 3.552, 0.315], [1.538, 0.888, 2.203], [-1.538, 0.888, 2.203], [0.0, 3.552, 2.203], [0.0, 1.776, 2.826], [1.538, 4.44, 2.826], [-1.538, 4.44, 2.826], [0.003, 1.773, 4.722], [1.539, 4.439, 4.725], [-1.534, 4.44, 4.725], [1.538, 0.89, 5.351], [-1.536, 0.887, 5.346], [0.004, 3.549, 5.347], [1.535, 0.887, 7.246], [0.007, 3.553, 7.24], [3.077, 3.54, 7.24], [-1.536, 2.659, 7.826], [1.541, 2.665, 7.862], [-0.0, 5.32, 7.871], [-1.566, 2.67, 9.703], [1.534, 2.712, 9.788], [-0.041, 5.286, 9.8], [1.505, 0.912, 10.356], [-0.04, 3.513, 10.402], [-1.539, 0.918, 10.4], [-0.352, 1.905, 12.089], [-2.574, 3.388, 12.273], [1.979, 3.193, 13.572], [-0.298, 4.543, 13.564], [-2.643, 3.147, 14.902], [-0.305, 1.888, 14.932], [-0.347, 4.511, 16.273], [1.966, 3.16, 16.252], [-0.36, 1.829, 17.671], [-2.663, 3.173, 17.649], [1.949, 3.17, 18.966], [-0.362, 4.493, 18.968], [-2.674, 3.168, 20.365], [-0.359, 1.848, 20.424], [-0.362, 4.51, 21.651], [1.946, 3.167, 21.658]]}}], "notes_on_the_results": {"notes": ["the search could add or remove atoms at the chemical potentials given, as if from a reservoir, and the interface energy includes what that gained; had the two crystals been their only source, with pure elements left over, the same cells would give 2.06 J/m², or less if those elements reacted in turn"]}, "run_times": ["structure search with the learned potential PET-MAD, 3 runs (77 to 231 atoms): 488 to 1,075 s each on 16 vCPUs (AMD EPYC).", "r²SCAN relaxation in our DFT code, 2 runs (77 to 231 atoms): 152 to 1,066 s each on 16 vCPUs (AMD EPYC).", "r²SCAN single point in our DFT code (231 atoms): 2,897 s on 16 vCPUs (AMD EPYC).", "r²SCAN single point in our DFT code (77 atoms): 145 s on 16 vCPUs (Intel Xeon)."]}